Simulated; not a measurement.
{"formula": "MnAlGeO5", "space_group": "Pnnm", "property": "magnetocrystalline anisotropy and orbital moments", "method": {"name": "r²SCAN with spin–orbit coupling, in the projected form, by second variation, without the spins' canting", "program": "dft", "known_error": "Our tests hardly cover such a crystal, and so don't give its error. r²SCAN has no unique form for spins that can tilt. On 60 random magnets with small cells, in the DFT code but with older PAW data and coarser k-meshes, the spin–orbit part in its multicollinear form, which we trust less, differed from the projected form's by a median of 21%, and had the other sign for 6."}, "notes": ["None of the insulators with first-row d³ or high-spin d⁵ ions that we set against measurement had a measured anisotropy over 0.3 meV per magnetic atom. Where the calculated one was larger, PBE and r²SCAN have differed by as much as a factor of two or three.", "The anisotropy is for 0 K, and includes the dipolar energy. We haven't tested the orbital moments against measurements.", "An element's sites are numbered as they come in the structure.", "The remaining notes are on the crystal's structure and ground state.", "In our tests on oxides, the gap in r²SCAN with a U missed measured ones by 0.5 eV on average, and was about as often too wide as too narrow.", "r²SCAN+U can choose the wrong magnetic order, or give one to a crystal that really has none."], "caution": "Some of these results are doubtful; see the notes after them.", "structure": {"cell": {"a": 8.201, "b": 8.265, "c": 5.746}, "sites": [["Mn", "4e", 0, 0, 0.2439], ["Al", "4g", 0.1207, 0.364, 0], ["Ge", "4g", 0.2501, 0.7478, 0], ["O", "4g", 0.0654, 0.1408, 0], ["O", "4g", 0.0998, 0.5968, 0], ["O", "4g", 0.4345, 0.6371, 0], ["O", "8h", 0.2484, 0.8656, 0.2498]], "relaxed_in": "r²SCAN+U (U = 1.7 eV on Mn)", "starting_structure": "a guess, made by putting other elements into another crystal's structure, and relaxing or resizing it with learned potentials"}, "values": {"anisotropy_constant_MJ_per_m3": 0.68, "anisotropy_energy_meV_per_magnetic_atom": 0.41, "easy_axis": "a", "hard_axis": "c", "direction_is_clear_of_the_known_error": null, "orbital_moments_μB": {"spins along a": {"Mn": -0.017}, "spins along b": {"Mn": -0.006}}}, "ground_state": {"method": "r²SCAN+U", "program": "dft", "energy_above_hull_meV_per_atom": 0, "magnetic_order": "antiferromagnetic"}, "notes_on_the_results": {"notes": ["In the calculated order, spins are opposed in all of the Mn–Mn pairs at 2.80 Å and in all at 2.94 Å. The real crystal's pattern can be another.", "These values may be far off, even in sign, since it is an insulator whose Mn has 4 of one spin's d orbitals, and none of the other's, over 80% full.", "Spin–orbit coupling is added to the collinear state by second variation. In r²SCAN the spin moments within atomic spheres are Mn ±3.24, O4 ±0.04 μB. This calculation leaves out the U, so its moments and gap differ from the ground state's. Without spin–orbit coupling, and on a rough k-mesh, the gap is about 1.8 eV.", "The easiest direction comes out as a. Spins along b cost 0.41 meV per magnetic atom more, and along c, the hardest, 0.59. The barrier between the first two is K = 0.68 MJ/m³.", "In meV per magnetic atom, the energy along b less that along a is made of +0.41 from spin–orbit coupling in second variation and +0.00 from the dipolar fields between the atoms (without a sample's shape). Half the change in each element's spin–orbit energy is Mn +0.42, Al +0.00, Ge +0.00, O −0.01. That splits what two elements cause together equally between them, and would add up to the first part if second order were exact.", "Orbital moments are means over a site's atoms, projected on orthogonalised (Löwdin) atomic orbitals, in second variation, and positive where parallel to the atom's spin.", "The dipolar part is summed over the spin density of the run without spin–orbit coupling. It leaves out each atom's field on itself, taking an atom to be all the points that lie nearest to it. With touching spheres as the atoms, it would be +0.02 meV per magnetic atom, in place of +0.00.", "In its projected form, r²SCAN sees the spin density only along the direction that is being tested, so a tilt of the spins away from that direction has no exchange field. Symmetry lets the spins cant when they lie along some of these directions. The projected form leaves out the energy of that canting, which can exceed the whole anisotropy, and reverse its sign. Second variation in the multicollinear form, which includes canting but can also give an ion a false anisotropy, above all one of spin ½, would make the whole energy along b less that along a +0.41 meV per magnetic atom, in place of +0.41.", "The finest k-mesh has 288 points, with a smearing of 0.05 eV. The directions are compared by their free energies at that smearing. The PAW data and the cutoff, of 594 eV, are the defaults of the DFT code."]}, "run_times": {"this_property": ["r²SCAN single point (32 atoms, 36 k-points, spin-polarised): 26 s on 8 vCPUs (Intel Xeon).", "NumPy and SciPy, dipolar sum over the spin density: 19 s on 8 vCPUs (Intel Xeon).", "r²SCAN single point with force-theorem magnetic anisotropy, continued from the converged state, 2 runs (32 atoms, 36 k-points, 288-point k-mesh for the non-self-consistent bands, spin-polarised): 4.0 to 5.2 min each on 8 vCPUs (Intel Xeon).", "Together these used 80 vCPU-minutes."]}}